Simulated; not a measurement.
{"formula": "MgPd2F8", "space_group": "C2/m", "property": "band gap", "method": {"name": "HSE06, without phonons or spin–orbit coupling", "program": "dft", "known_error": "In our one test on a magnet of a 4d or 5d metal HSE06's gap was about 2 eV wider than the measured one, and in 44 magnetic insulators of 3d metals it missed by 0.7 eV on average."}, "notes": ["Whether the gap is direct is judged in the zone of the magnetic cell, which is twice as large as the crystal's primitive cell and folds its bands.", "Excitations within a partly filled d shell can absorb light far below this gap.", "The remaining notes are on the crystal's structure and ground state.", "r²SCAN can choose the wrong magnetic order, or give one to a crystal that really has none."], "caution": "The crystal's structure or ground state is in some doubt; see the notes after the results.", "values": {"band_gap_eV": 3.14, "gap_type": "indirect", "least_direct_gap_eV": 3.18, "sizes_of_the_largest_moments_within_atomic_spheres_μB": {"Pd": 0.61}}, "structure": {"cell": {"a": 9.028, "b": 6.631, "c": 4.541, "beta": 94.04}, "sites": [["Mg", "2a", 0, 0, 0], ["Pd", "4i", 0.3753, 0, 0.7499], ["F", "4i", 0.1622, 0, 0.7381], ["F", "4i", 0.404, 0, 0.2487], ["F", "8j", 0.1187, 0.2086, 0.2379]], "relaxed_in": "r²SCAN", "starting_structure": "a calculated one from the Alexandria database"}, "ground_state": {"method": "r²SCAN", "program": "dft", "energy_above_hull_meV_per_atom": 79, "band_gap_eV": 1.27, "magnetic_order": "antiferromagnetic", "kind_of_order_is_decided_in_this_method": false}, "notes_on_the_results": {"notes": ["The remaining notes are on the crystal's structure and ground state.", "The magnetic order is undecided, since a start with parallel spins from this structure ends lower.", "Relaxed from the crystal's structure, a start with parallel spins ends as low or lower, so the magnetic order is in doubt."]}, "run_times": {"this_property": ["HSE06 single point with band energies (22 atoms, 36 k-points, bands at 8 k-points, spin-polarised): 61 s on 16 vCPUs (AMD EPYC)."]}}